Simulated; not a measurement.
{"material": "amorphous Ta₅₂Al₃₅Zr₁₃ oxide", "family": "amorphous high-κ oxides", "design": {"base": "Ta", "second": "Zr", "second_percent": 13, "third": "Al", "third_percent": 35, "fourth": null, "fourth_percent": 0, "nitrogen": 0}, "nominal_atomic_percent": {"Al": 11.35, "O": 67.59, "Ta": 16.86, "Zr": 4.21}, "method": "One cell of this glass, which learned potentials quenched from the melt and DFT then relaxed. One cell's values scatter about the glass's. Springs kept the hot anions from pairing. So fast a quench leaves more disorder than a real glass has, and the composition may really crystallise or unmix. VASP then calculated the cells in r²SCAN+rVV10 at one k-point, without spin. A cell counts as relaxed if no force is over 0.15 eV/Å. A learned potential proposes how the ions follow a strain or a field, and directions in which it slides are pinned. That can leave one cell's modulus a fifth too high. The moduli are Voigt's averages, an upper bound. Neighbours are counted within 1.32 times the cation's usual distance to its three nearest anions, and their means are over the cations. The mean bond length averages each kind of bond's median. The formation energy is from the elements' crystals and molecules, whose runs had their own cutoff and k-meshes, with no correction. The electrons' responses are plain r²SCAN's. The spectrum is of independent electrons on a finer mesh, with the empty bands raised by HSE06's shift. Tauc's line is fitted where α is 30,000 to 200,000 per cm, and no gap is given where it ends well below the cells' lowest transitions. The index is at 633 nm, from ε∞ in a finite field, with that spectrum's dispersion.", "check_against_measurements": {"summary": "Against measurements on dense films and bulk glasses of oxides and oxynitrides, this method's mean error, and its root-mean-square error in a change, were: density 1% low and 5% (45 cases); Young's modulus 18% low and 21% (29 cases); index 1% high and 3% (34 cases); dielectric constant κ 3% low and 37% (76 cases); Tauc gap 13% low and 23% (31 cases, and 1 with no value). Over amorphous materials of all sorts, they were 1% high and 2% for 50 bond lengths, and 1% high and 13% for 53 coordination numbers. No formation energy or thermal conductivity was compared.", "properties": {"density": {"bar": "met", "least_change_taken_as_resolved": "12%"}, "Young's modulus": {"bar": "missed, with an error in a change of 21% (23% among films), against a bar of 11% and 64% for predicting no change", "least_change_taken_as_resolved": "26%"}, "refractive index": {"bar": "missed, with an error in a change of 4.1% among films, against a bar of 3.5% and 19% for predicting no change", "least_change_taken_as_resolved": "7%"}, "dielectric constant κ": {"bar": "missed, with an error in a change of 37% (45% among films), against a bar of 15% and 90% for predicting no change", "least_change_taken_as_resolved": "57%"}, "Tauc gap": {"bar": "missed, with an error in a change of 23%, against a bar of 9% and 39% for predicting no change", "least_change_taken_as_resolved": "26%"}, "mean bond length": {"bar": "missed, with an error in a change of 2.7% among films, against a bar of 2% and 22% for predicting no change", "least_change_taken_as_resolved": "4%"}, "mean coordination number": {"bar": "missed, with an error in a change of 13% (15% among films), against a bar of 10% and 69% for predicting no change", "least_change_taken_as_resolved": "17%"}}}, "atoms_in_the_cell": {"Al": 11, "O": 69, "Ta": 17, "Zr": 5}, "density_g_per_cm3": 6.191, "youngs_modulus_gpa": 105.361, "mean_coordination": 5.424, "mean_bond_length_angstrom": 1.95, "formation_energy_ev_per_atom": -3.185, "static_dielectric_constant": 15.493, "refractive_index": 1.982, "tauc_gap_ev": 5.111, "bulk_modulus_gpa": 83.631, "shear_modulus_gpa": 40.837, "electronic_dielectric_constant": 3.799, "hse06_gap_between_levels_at_gamma_ev": 4.939, "failures": [], "structure_from_the_learned_potential": {"cubic_cell_side_angstrom": 11.028, "positions_angstrom": {"Al": [[2.899, 1.481, 2.688], [0.425, 6.468, 7.541], [6.323, 0.075, 5.059], [7.517, 2.991, 5.066], [9.294, 4.013, 2.581], [5.423, 1.24, 7.976], [5.584, 6.688, 7.276], [0.152, 1.459, 5.68], [7.889, 8.394, 3.422], [2.785, 8.61, 0.735], [9.259, 5.381, 9.51]], "O": [[9.077, 9.771, 7.808], [1.058, 6.499, 3.875], [8.304, 2.906, 3.478], [5.256, 8.212, 8.126], [3.993, 8.516, 2.12], [10.823, 8.424, 3.238], [2.506, 4.365, 10.738], [8.957, 5.59, 1.882], [5.24, 0.862, 6.223], [1.789, 3.108, 8.183], [10.142, 0.768, 6.975], [8.235, 3.907, 9.724], [9.884, 10.829, 1.856], [6.059, 10.303, 0.839], [10.288, 9.59, 10.206], [10.693, 7.291, 0.616], [10.634, 6.501, 5.819], [5.683, 4.244, 10.969], [5.674, 1.745, 10.188], [6.12, 8.389, 3.359], [2.978, 7.769, 4.729], [6.26, 10.89, 8.675], [6.498, 0.313, 3.237], [3.752, 2.976, 2.141], [8.518, 6.865, 10.069], [10.962, 3.16, 5.576], [3.32, 9.662, 6.851], [1.478, 5.201, 6.737], [4.287, 3.611, 8.912], [1.237, 6.544, 9.14], [1.128, 10.705, 8.57], [10.586, 4.548, 10.311], [3.765, 6.235, 7.797], [4.37, 5.474, 3.366], [3.884, 3.905, 6.072], [7.17, 9.917, 6.172], [2.816, 1.566, 10.517], [8.708, 0.901, 9.649], [8.081, 4.482, 5.864], [1.755, 1.013, 6.17], [0.068, 1.614, 9.695], [1.584, 9.906, 4.373], [10.199, 4.892, 3.813], [8.428, 9.968, 4.002], [8.443, 7.06, 4.41], [10.383, 9.134, 5.699], [4.606, 10.279, 4.465], [6.275, 5.384, 8.231], [9.978, 2.788, 1.544], [5.88, 3.307, 4.505], [7.684, 9.428, 10.145], [3.644, 0.991, 7.946], [2.159, 4.036, 4.132], [1.245, 1.084, 2.674], [3.124, 8.929, 10.056], [0.618, 5.221, 1.685], [7.485, 7.26, 7.069], [6.521, 2.589, 7.809], [10.258, 0.563, 4.433], [3.793, 0.223, 1.91], [1.348, 7.916, 6.928], [9.764, 5.866, 7.906], [7.841, 1.37, 0.914], [7.786, 1.216, 5.29], [1.492, 9.629, 1.358], [3.532, 1.726, 4.317], [2.388, 6.931, 0.651], [5.371, 6.779, 5.526], [8.422, 8.305, 1.748]], "Ta": [[6.956, 0.355, 10.596], [1.246, 5.706, 10.934], [6.344, 3.857, 9.197], [3.426, 0.175, 5.861], [4.548, 7.249, 3.948], [0.49, 10.384, 2.687], [10.536, 6.518, 2.454], [4.129, 3.636, 4.079], [3.118, 4.421, 7.627], [2.017, 1.372, 8.894], [9.126, 10.455, 5.823], [0.708, 4.742, 4.973], [5.098, 10.104, 2.478], [9.097, 8.312, 0.032], [10.265, 10.928, 8.881], [8.701, 6.208, 6.071], [1.001, 8.17, 4.954]], "Zr": [[7.077, 9.131, 8.123], [3.056, 8.227, 8.271], [4.044, 3.154, 0.096], [8.531, 0.882, 2.927], [9.635, 2.613, 10.698]]}}, "structure_relaxed_by_dft": {"cubic_cell_side_angstrom": 10.978, "positions_angstrom": {"Al": [[2.863, 1.49, 2.66], [0.437, 6.446, 7.494], [6.281, 0.047, 5.035], [7.45, 2.94, 5.147], [9.183, 3.993, 2.607], [5.414, 1.262, 7.962], [5.546, 6.651, 7.243], [0.133, 1.473, 5.666], [7.866, 8.358, 3.405], [2.772, 8.598, 0.733], [9.232, 5.33, 9.46]], "O": [[9.039, 9.702, 7.767], [1.041, 6.475, 3.833], [8.216, 2.896, 3.53], [5.227, 8.184, 8.079], [3.96, 8.477, 2.121], [10.761, 8.407, 3.207], [2.529, 4.339, 10.704], [8.881, 5.536, 1.833], [5.232, 0.859, 6.203], [1.746, 3.118, 8.197], [10.086, 0.766, 6.956], [8.236, 3.853, 9.655], [9.807, 10.792, 1.801], [6.009, 10.286, 0.824], [10.279, 9.494, 10.129], [10.654, 7.229, 0.585], [10.602, 6.498, 5.781], [5.73, 4.18, 10.94], [5.662, 1.753, 9.999], [6.106, 8.348, 3.33], [2.968, 7.726, 4.72], [6.268, 10.838, 8.607], [6.458, 0.345, 3.22], [3.76, 2.96, 2.138], [8.473, 6.824, 9.978], [10.852, 3.167, 5.578], [3.302, 9.63, 6.822], [1.481, 5.192, 6.678], [4.294, 3.616, 8.872], [1.251, 6.496, 9.089], [1.149, 10.641, 8.508], [10.549, 4.512, 10.291], [3.755, 6.213, 7.76], [4.354, 5.443, 3.333], [3.84, 3.882, 6.055], [7.129, 9.824, 6.131], [2.85, 1.534, 10.492], [8.693, 0.888, 9.605], [8.03, 4.448, 5.883], [1.733, 1.061, 6.174], [0.092, 1.566, 9.703], [1.583, 9.888, 4.336], [10.103, 4.897, 3.802], [8.386, 9.937, 3.963], [8.427, 7.023, 4.372], [10.348, 9.103, 5.652], [4.602, 10.22, 4.461], [6.267, 5.398, 8.23], [9.895, 2.739, 1.617], [5.838, 3.261, 4.532], [7.657, 9.399, 10.12], [3.631, 1.025, 7.895], [2.122, 3.983, 4.089], [1.203, 1.124, 2.625], [3.144, 8.944, 10.026], [0.61, 5.196, 1.697], [7.464, 7.224, 7.033], [6.516, 2.613, 7.678], [10.216, 0.569, 4.403], [3.739, 0.213, 1.907], [1.345, 7.898, 6.904], [9.738, 5.817, 7.855], [7.768, 1.425, 0.876], [7.762, 1.168, 5.298], [1.464, 9.601, 1.338], [3.499, 1.696, 4.294], [2.388, 6.92, 0.636], [5.367, 6.715, 5.498], [8.416, 8.22, 1.749]], "Ta": [[6.933, 0.342, 10.518], [1.249, 5.672, 10.906], [6.34, 3.828, 9.133], [3.404, 0.211, 5.854], [4.541, 7.214, 3.923], [0.461, 10.366, 2.665], [10.443, 6.498, 2.445], [4.105, 3.618, 4.07], [3.079, 4.407, 7.616], [2.007, 1.369, 8.884], [9.063, 10.407, 5.798], [0.687, 4.717, 4.938], [5.063, 10.068, 2.481], [9.07, 8.253, 0.015], [10.242, 10.858, 8.83], [8.672, 6.165, 6.045], [1.002, 8.144, 4.925]], "Zr": [[7.058, 9.06, 8.093], [3.042, 8.21, 8.247], [4.068, 3.135, 0.1], [8.481, 0.915, 2.907], [9.59, 2.574, 10.697]]}}, "run_times": ["melt and quench on the learned potential PET-MAD-S 1.6 (with VASP's single points, to correct its pressure), 6 runs (98 to 102 atoms): 7,859 to 9,002 s each on 4 vCPUs (AMD EPYC).", "r²SCAN+rVV10 relaxation in VASP, 6 runs (98 to 102 atoms): 445 to 1,576 s each on 16 vCPUs (AMD EPYC, Intel Xeon).", "r²SCAN response to a field in VASP, 4 runs (98 to 102 atoms): 1,772 to 3,295 s each on 16 vCPUs (AMD EPYC).", "r²SCAN+rVV10 force constants in VASP, 4 runs (98 to 102 atoms): 566 to 738 s each on 16 vCPUs (AMD EPYC).", "r²SCAN+rVV10 elastic constants in VASP, 6 runs (98 to 102 atoms): 838 to 2,524 s each on 16 vCPUs (AMD EPYC, Intel Xeon).", "HSE06 levels in VASP, 4 runs (98 to 102 atoms): 187 to 270 s each on 16 vCPUs (AMD EPYC).", "r²SCAN optical spectrum in VASP, 4 runs (98 to 102 atoms): 585 to 931 s each on 16 vCPUs (AMD EPYC)."]}